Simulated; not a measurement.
{"formula": "Tl2O3", "space_group": "Ia-3", "property": "relaxed structure and ground state", "method": {"name": "r²SCAN+D3", "program": "dft", "in_general": "The crystal is relaxed with density functional theory in a plane-wave PAW code, using r²SCAN+D3, with spin. That is r²SCAN, a meta-GGA functional, with the D3(BJ) correction for dispersion forces. DFT starts from a learned potential's guess (PET-MAD or PET-OMat) where that lies near the starting structure, and from the starting structure too where the guess goes far. A few collinear magnetic orders are tried wherever a moment survives, and the relaxation keeps the starting symmetry unless such an order lowers it. All this is at 0 K, for perfectly ordered crystals, without zero-point energy, spin–orbit coupling or a Hubbard U. D3 adds an attraction between pairs of atoms, whose strength goes by their elements and their numbers of neighbours. It is used with Becke–Johnson damping and without its three-body term. D4 has one, but its pair terms differ too, since they depend on charges and have other fitted numbers. In the binding between layers, chains or molecules, that difference outweighed the triples in about half of 38 crystals that we compared. For some elements the pairs' strength can change abruptly with the number of neighbours, which put steps of up to 75 meV per atom in the energies of their measured crystals as we scaled the cells. Such steps turned up with Cr, Mn, Fe, Co, Ni, Ge, Mo, Tc, Ru, Pd, In, Sn, W, Re, Tl and Pb, though seldom with some of them."}, "notes": ["The dispersion term of r²SCAN+D3 can change abruptly with an atom's number of neighbours. As we scaled measured crystals' cells, this put steps of up to 6 meV per atom in the energies of some with Tl. We didn't check this crystal or its elements' references for such a step. One could make its cell and energy wrong."], "structure": {"cell": {"a": 10.575}, "sites": [["Tl", "8a", 0, 0, 0], ["Tl", "24d", 0.2829, 0, 0.25], ["O", "48e", 0.0958, 0.139, 0.6326]], "relaxed_in": "r²SCAN+D3", "starting_structure": "a measured one from the Crystallography Open Database", "before_relaxation": {"space_group": "Ia-3", "cell": {"a": 10.536}, "sites": [["Tl", "8a", 0, 0, 0], ["Tl", "24d", 0.2843, 0, 0.25], ["O", "48e", 0.1069, 0.1482, 0.6397]]}}, "values": {"volume_Å3_per_atom": 14.78, "density_g_per_cm3": 10.26, "formation_energy_eV_per_atom": -0.818, "band_gap_eV": 0.0, "magnetic_order": "none"}, "measured": ["Measured at an unlisted temperature: a = 10.536 Å (Berastegui et al., Solid State Sciences 6, 433, 2004; COD 1535188). The relaxed volume is 1.1% larger. In the measured cell, the relaxed fractional coordinates put every atom within 0.17 Å of its measured place. One Tl atom's 6 nearest O in the measured crystal lie at a mean of 2.42 Å, and in the relaxed one the same atoms lie at a mean of 2.27 Å. Either the calculation or the measurement may be at fault, since published coordinates are often much less sure than the cell."], "notes_on_the_results": {"notes": ["Relaxed Tl₂O₃: space group Ia-3, 40 atoms in the primitive cell, 14.78 Å³ per atom, 10.26 g/cm³", "Neighbours: Tl1 has 6 O at 2.27 Å [TlO₆ octahedron, angles 81 to 99°]. Tl2 has 6 O (2 at 2.22, 2 at 2.30 and 2 at 2.31 Å). O has 4 Tl at 2.22 to 2.31 Å. The shortest Tl–Tl distance is 3.50 Å.", "DFT ends in this structure both from the starting structure and from a learned potential's guess.", "Formation energy: −0.818 eV per atom, from hcp Tl (space group P6_3/mmc) and O₂ molecules.", "Magnetism: no moments survive from a start with parallel spins.", "Band gap (r²SCAN+D3): none, or under 0.05 eV, as the valence and conduction bands touch or nearly do. The density of states at the Fermi level, averaged over about 0.1 eV, is 0.04 per eV per atom."]}, "run_times": {"this_calculation": ["The learned potential PET-MAD, first guess at the structure, which DFT may not use (40 atoms): 13 s on 4 vCPUs (Intel Xeon).", "r²SCAN+D3 single point, 4 runs (40 atoms): from 7 s (3×3×3 k-mesh, spin-polarised) to 14 s (6×6×6 k-mesh) on 16 vCPUs, summing to 37 s.", "r²SCAN+D3 single point (40 atoms, 32 k-points, light settings): 9 s on 4 vCPUs (AMD EPYC).", "r²SCAN+D3 relaxation, 2 runs (40 atoms, 5 steps): 8 s (3×3×3 k-mesh) and 11 s (4×4×4 k-mesh) on 16 vCPUs.", "r²SCAN+D3 single point with band energies, 4 runs (40 atoms, 5×5×5 k-mesh): from 14 s (bands at 12 k-points) to 26 s (bands at 90 k-points) on 16 vCPUs, summing to 74 s.", "s-dftd3, D3 dispersion energies at several volumes (40 atoms): 2 s on 4 vCPUs (AMD EPYC).", "Together these used 36 vCPU-minutes."]}}